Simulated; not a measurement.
{"formula": "CaTe2O5", "space_group": "P2_1/c", "property": "Bader charges", "method": {"name": "r²SCAN, with Bader's analysis of the density", "program": "our DFT code", "known_error": "In our tests on over 100 crystals, our DFT code's and VASP's mean charges of an element differed by 0.01 e in the median, and by about 0.3 e at most, in perchlorates, where our DFT code's match a calculation with all the electrons."}, "notes": ["Sites are numbered by element in the order of the structure's list, and are given only where an element's atoms differ by 0.05 e or more.", "A Bader charge is not an oxidation state: in a salt it's usually smaller, and in an alloy it also counts how the atoms share the space.", "Our own script averages the atoms' charges, and gives any maximum of the density on a bond between two like atoms of a non-metal or metalloid to those atoms.", "The values leave out spin–orbit coupling.", "The remaining notes are on the crystal's structure and ground state.", "The gap in r²SCAN is typically 20 to 30% too narrow, by our tests."], "structure": {"cell": {"a": 9.469, "b": 5.735, "c": 11.093, "beta": 114.76}, "sites": [["Ca", "4e", 0.0221, 0.2012, 0.1396], ["Te", "4e", 0.2612, 0.6809, 0.2215], ["Te", "4e", 0.3492, 0.143, 0.4901], ["O", "4e", 0.1171, 0.6428, 0.5866], ["O", "4e", 0.1391, 0.511, 0.2855], ["O", "4e", 0.2043, 0.522, 0.8453], ["O", "4e", 0.2253, 0.0883, 0.5977], ["O", "4e", 0.4779, 0.6066, 0.0909]], "relaxed_in": "r²SCAN", "starting_structure": "a measured one from the Crystallography Open Database"}, "values": {"mean_charges_e": {"Ca": 1.65, "Te": 2.35, "O": -1.27}, "charges_of_unlike_sites_e": {"O1": -1.28, "O2": -1.29, "O3": -1.26, "O4": -1.28, "O5": -1.24}, "mean_basin_volumes_Å3": {"Ca": 12.1, "Te": 21.0, "O": 16.5}}, "ground_state": {"method": "r²SCAN", "program": "our DFT code", "energy_above_hull_meV_per_atom": 0, "magnetic_order": "none"}, "run_times": {"this_property": ["Our DFT code, r²SCAN single point with Bader charges (32 atoms, 80 k-points): 20 s on 16 vCPUs (AMD EPYC)."]}}